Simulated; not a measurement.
{"formula": "Na4P2S6", "space_group": "C2/m", "property": "electric field gradients and quadrupole couplings", "method": {"name": "r²SCAN", "program": "dft", "known_error": "In our tests on 74 crystals, 83 quadrupole couplings of various elements lay typically 10% from the measured ones, and within 25% four times in five, though small ones can be far off."}, "notes": ["The gradients are for atoms at rest. Vzz is the tensor's principal value of largest size. A coupling is the size of eQVzz/h, for the isotope's tabulated quadrupole moment Q (Stone, IAEA, INDC(NDS)-0833, 2021). A site's number counts its element's sites in the structure's order.", "The remaining notes are on the crystal's structure and ground state.", "The gap in r²SCAN is typically 20 to 30% too narrow, by our tests."], "caution": "Some of these results are doubtful; see the notes after them.", "structure": {"cell": {"a": 6.747, "b": 11.214, "c": 7.53, "beta": 107.03}, "sites": [["Na", "4g", 0, 0.1627, 0], ["Na", "4h", 0, 0.3159, 0.5], ["P", "4i", 0.4457, 0, 0.8421], ["S", "4i", 0.2947, 0, 0.2426], ["S", "8j", 0.2232, 0.3488, 0.2314]], "relaxed_in": "r²SCAN", "starting_structure": "a calculated one from the Materials Project"}, "values": {"sites": {"Na1": {"Vzz_1e21_V_per_m2": -0.109, "asymmetry": 0.4, "Vzz_axis": "at 48° to its shortest bond (to S)", "isotope": "23Na", "quadrupole_coupling_size_MHz": 0.274, "highest_NQR_line_MHz": 0.141}, "Na2": {"Vzz_1e21_V_per_m2": -0.52, "asymmetry": 0.33, "Vzz_axis": "at 14° to its shortest bond (to S)", "isotope": "23Na", "quadrupole_coupling_size_MHz": 1.31, "highest_NQR_line_MHz": 0.667}, "P": {"Vzz_1e21_V_per_m2": 0.49, "asymmetry": 0.9}, "S1": {"Vzz_1e21_V_per_m2": 19.4, "asymmetry": 0.13, "isotope": "33S", "quadrupole_coupling_size_MHz": 32.6, "highest_NQR_line_MHz": 16.3}, "S2": {"Vzz_1e21_V_per_m2": 19.3, "asymmetry": 0.17, "isotope": "33S", "quadrupole_coupling_size_MHz": 32.4, "highest_NQR_line_MHz": 16.3}}}, "ground_state": {"method": "r²SCAN", "program": "dft", "energy_above_hull_meV_per_atom": 0, "magnetic_order": "none"}, "notes_on_the_results": {"notes": ["Where the asymmetry is near 1, Vzz's sign and axis say little.", "The remaining notes are on the crystal's structure and ground state.", "Learned potentials relaxed some other structures of this formula and put them higher, and DFT didn't calculate them, so one may still be lower."]}, "run_times": {"this_property": ["r²SCAN single point with electric field gradients (12 atoms, 180 k-points): 5 s on 16 vCPUs (AMD EPYC)."]}}